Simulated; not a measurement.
{"series": "Responses to fields and strains: Al0.75Sc0.25N with 6 X on cation sites, in a cell of 48 formula units, stress-free", "what_changes": "the element X", "about": "These values are gathered from the members' own records, and the series may have further members that aren't given here. A pair of members is compared in the methods that have both. The methods disagree on it if two put it in opposite orders, each by more than any stated margin, and it's otherwise too close to tell if one is within that margin. Signs are counted likewise. A percentage is null where the mean size is within the margin. Agreement between methods doesn't show that they're right.", "quantities": [{"quantity": "the wurtzite phase's static permittivity along c", "methods_and_checks": ["DFT, for one domain at 0 K, from structures that the learned potential PET-MAD proposed. Each functional has its own relaxations. Against measurements, the static permittivity of stress-free cells in r²SCAN+rVV10 had errors of −35 to +15% (9 values) in AlN and its alloys."], "members": [{"member": "B", "r²SCAN+rVV10": 14.0, "r²SCAN": 13.97, "PBEsol": 15.2, "LDA": 15.07, "HSE06": 13.82}, {"member": "Y", "r²SCAN+rVV10": 14.22, "r²SCAN": 14.22, "PBEsol": 15.28, "LDA": 15.04, "HSE06": 14.08}, {"member": "La", "r²SCAN+rVV10": 15.63, "r²SCAN": 15.7, "PBEsol": 16.69, "LDA": 16.46, "HSE06": 15.29}, {"member": "Lu", "r²SCAN+rVV10": 13.78, "r²SCAN": 13.75, "PBEsol": 14.81, "LDA": 14.65, "HSE06": 13.67}, {"member": "Gd", "r²SCAN+rVV10": 14.27, "r²SCAN": 14.28, "PBEsol": 15.27, "LDA": 15.05, "HSE06": 14.11}, {"member": "In", "r²SCAN+rVV10": 12.19, "r²SCAN": 12.22, "PBEsol": 12.94, "LDA": 12.66, "HSE06": 11.99}], "agreement": {"margin": 0.05, "all methods": {"on_each_member's_sign": {"agree": 6, "disagree": 0}, "on_each_pair's_order": {"agree": 12, "disagree": 0, "too_close_to_tell": 3}}, "r²SCAN against r²SCAN+rVV10": {"on_each_member's_sign": {"agree": 6, "disagree": 0}, "on_each_pair's_order": {"agree": 14, "disagree": 0, "too_close_to_tell": 1}, "mean_difference": 0.00833, "mean_absolute_difference_as_percent_of_the_mean_size": 0.2, "mean_absolute_difference_in_changes_between_members_as_percent_of_their_mean_size": 3.7}, "PBEsol against r²SCAN+rVV10": {"on_each_member's_sign": {"agree": 6, "disagree": 0}, "on_each_pair's_order": {"agree": 14, "disagree": 0, "too_close_to_tell": 1}, "mean_difference": 1.02, "mean_absolute_difference_as_percent_of_the_mean_size": 7.3, "mean_absolute_difference_in_changes_between_members_as_percent_of_their_mean_size": 13.0}, "LDA against r²SCAN+rVV10": {"on_each_member's_sign": {"agree": 6, "disagree": 0}, "on_each_pair's_order": {"agree": 12, "disagree": 0, "too_close_to_tell": 3}, "mean_difference": 0.807, "mean_absolute_difference_as_percent_of_the_mean_size": 5.8, "mean_absolute_difference_in_changes_between_members_as_percent_of_their_mean_size": 17.4}, "HSE06 against r²SCAN+rVV10": {"on_each_member's_sign": {"agree": 6, "disagree": 0}, "on_each_pair's_order": {"agree": 14, "disagree": 0, "too_close_to_tell": 1}, "mean_difference": -0.188, "mean_absolute_difference_as_percent_of_the_mean_size": 1.3, "mean_absolute_difference_in_changes_between_members_as_percent_of_their_mean_size": 7.1}}}, {"quantity": "the wurtzite phase's e33, in C/m²", "methods_and_checks": ["DFT, for one domain at 0 K, from structures that the learned potential PET-MAD proposed. Each functional has its own relaxations. Against measurements, the constants e of stress-free cells in r²SCAN+rVV10 had errors of −13 to +24% (14 values) in AlN and its alloys."], "members": [{"member": "B", "r²SCAN+rVV10": 2.77, "r²SCAN": 2.67, "PBEsol": 2.99, "LDA": 3.16, "HSE06": 2.8}, {"member": "Y", "r²SCAN+rVV10": 2.57, "r²SCAN": 2.49, "PBEsol": 2.75, "LDA": 2.87, "HSE06": 2.59}, {"member": "La", "r²SCAN+rVV10": 2.2, "r²SCAN": 2.14, "PBEsol": 2.36, "LDA": 2.48, "HSE06": 2.21}, {"member": "Lu", "r²SCAN+rVV10": 2.64, "r²SCAN": 2.54, "PBEsol": 2.82, "LDA": 2.96, "HSE06": 2.64}, {"member": "Gd", "r²SCAN+rVV10": 2.46, "r²SCAN": 2.37, "PBEsol": 2.62, "LDA": 2.75, "HSE06": 2.47}, {"member": "In", "r²SCAN+rVV10": 2.03, "r²SCAN": 1.95, "PBEsol": 2.07, "LDA": 2.18, "HSE06": 2.01}], "agreement": {"margin": 0.015, "all methods": {"on_each_member's_sign": {"agree": 6, "disagree": 0}, "on_each_pair's_order": {"agree": 15, "disagree": 0}}, "r²SCAN against r²SCAN+rVV10": {"on_each_member's_sign": {"agree": 6, "disagree": 0}, "on_each_pair's_order": {"agree": 15, "disagree": 0}, "mean_difference": -0.085, "mean_absolute_difference_as_percent_of_the_mean_size": 3.5, "mean_absolute_difference_in_changes_between_members_as_percent_of_their_mean_size": 5.3}, "PBEsol against r²SCAN+rVV10": {"on_each_member's_sign": {"agree": 6, "disagree": 0}, "on_each_pair's_order": {"agree": 15, "disagree": 0}, "mean_difference": 0.157, "mean_absolute_difference_as_percent_of_the_mean_size": 6.4, "mean_absolute_difference_in_changes_between_members_as_percent_of_their_mean_size": 19.1}, "LDA against r²SCAN+rVV10": {"on_each_member's_sign": {"agree": 6, "disagree": 0}, "on_each_pair's_order": {"agree": 15, "disagree": 0}, "mean_difference": 0.288, "mean_absolute_difference_as_percent_of_the_mean_size": 11.8, "mean_absolute_difference_in_changes_between_members_as_percent_of_their_mean_size": 25.9}, "HSE06 against r²SCAN+rVV10": {"on_each_member's_sign": {"agree": 6, "disagree": 0}, "on_each_pair's_order": {"agree": 15, "disagree": 0}, "mean_difference": 0.00833, "mean_absolute_difference_as_percent_of_the_mean_size": 0.6, "mean_absolute_difference_in_changes_between_members_as_percent_of_their_mean_size": 6.0}}}, {"quantity": "the wurtzite phase's d33 with its plane clamped, in pm/V", "methods_and_checks": ["DFT, for one domain at 0 K, from structures that the learned potential PET-MAD proposed. Each functional has its own relaxations. Against measurements, the constants d of stress-free cells in r²SCAN+rVV10 had errors of −22 to +28% (9 values) in AlN and its alloys."], "members": [{"member": "B", "r²SCAN+rVV10": 12.06, "r²SCAN": 11.47, "PBEsol": 14.69, "LDA": 15.2, "HSE06": 12.29}, {"member": "Y", "r²SCAN+rVV10": 12.56, "r²SCAN": 12.11, "PBEsol": 15.05, "LDA": 15.14, "HSE06": 12.86}, {"member": "La", "r²SCAN+rVV10": 10.05, "r²SCAN": 9.79, "PBEsol": 11.91, "LDA": 12.04, "HSE06": 10.16}, {"member": "Lu", "r²SCAN+rVV10": 13.24, "r²SCAN": 12.62, "PBEsol": 15.86, "LDA": 16.22, "HSE06": 13.35}, {"member": "Gd", "r²SCAN+rVV10": 11.69, "r²SCAN": 11.24, "PBEsol": 13.89, "LDA": 14.03, "HSE06": 11.86}, {"member": "In", "r²SCAN+rVV10": 8.27, "r²SCAN": 7.9, "PBEsol": 9.12, "LDA": 9.26, "HSE06": 8.17}], "agreement": {"margin": 0.05, "all methods": {"on_each_member's_sign": {"agree": 6, "disagree": 0}, "on_each_pair's_order": {"agree": 14, "disagree": 1}}, "r²SCAN against r²SCAN+rVV10": {"on_each_member's_sign": {"agree": 6, "disagree": 0}, "on_each_pair's_order": {"agree": 15, "disagree": 0}, "mean_difference": -0.457, "mean_absolute_difference_as_percent_of_the_mean_size": 4.0, "mean_absolute_difference_in_changes_between_members_as_percent_of_their_mean_size": 7.5}, "PBEsol against r²SCAN+rVV10": {"on_each_member's_sign": {"agree": 6, "disagree": 0}, "on_each_pair's_order": {"agree": 15, "disagree": 0}, "mean_difference": 2.11, "mean_absolute_difference_as_percent_of_the_mean_size": 18.6, "mean_absolute_difference_in_changes_between_members_as_percent_of_their_mean_size": 35.0}, "LDA against r²SCAN+rVV10": {"on_each_member's_sign": {"agree": 6, "disagree": 0}, "on_each_pair's_order": {"agree": 14, "disagree": 1}, "mean_difference": 2.34, "mean_absolute_difference_as_percent_of_the_mean_size": 20.7, "mean_absolute_difference_in_changes_between_members_as_percent_of_their_mean_size": 42.6}, "HSE06 against r²SCAN+rVV10": {"on_each_member's_sign": {"agree": 6, "disagree": 0}, "on_each_pair's_order": {"agree": 15, "disagree": 0}, "mean_difference": 0.137, "mean_absolute_difference_as_percent_of_the_mean_size": 1.5, "mean_absolute_difference_in_changes_between_members_as_percent_of_their_mean_size": 7.4}}}, {"quantity": "the wurtzite phase's thickness coupling kt², in %", "methods_and_checks": ["DFT, for one domain at 0 K, from structures that the learned potential PET-MAD proposed. Each functional has its own relaxations. Against measurements, the coupling of stress-free cells in r²SCAN+rVV10 had errors of −4 to +94% (7 values) in AlN and its alloys."], "members": [{"member": "B", "r²SCAN+rVV10": 21.3, "r²SCAN": 19.8, "PBEsol": 24.6, "LDA": 26.4, "HSE06": 22.0}, {"member": "Y", "r²SCAN+rVV10": 20.4, "r²SCAN": 19.3, "PBEsol": 23.4, "LDA": 24.6, "HSE06": 21.1}, {"member": "La", "r²SCAN+rVV10": 13.8, "r²SCAN": 13.1, "PBEsol": 16.0, "LDA": 17.0, "HSE06": 14.2}, {"member": "Lu", "r²SCAN+rVV10": 22.3, "r²SCAN": 20.9, "PBEsol": 25.4, "LDA": 27.0, "HSE06": 22.6}, {"member": "Gd", "r²SCAN+rVV10": 18.5, "r²SCAN": 17.4, "PBEsol": 21.2, "LDA": 22.5, "HSE06": 19.0}, {"member": "In", "r²SCAN+rVV10": 13.5, "r²SCAN": 12.5, "PBEsol": 14.1, "LDA": 15.2, "HSE06": 13.4}], "agreement": {"margin": 0.15, "all methods": {"on_each_member's_sign": {"agree": 6, "disagree": 0}, "on_each_pair's_order": {"agree": 15, "disagree": 0}}, "r²SCAN against r²SCAN+rVV10": {"on_each_member's_sign": {"agree": 6, "disagree": 0}, "on_each_pair's_order": {"agree": 15, "disagree": 0}, "mean_difference": -1.13, "mean_absolute_difference_as_percent_of_the_mean_size": 6.2, "mean_absolute_difference_in_changes_between_members_as_percent_of_their_mean_size": 7.6}, "PBEsol against r²SCAN+rVV10": {"on_each_member's_sign": {"agree": 6, "disagree": 0}, "on_each_pair's_order": {"agree": 15, "disagree": 0}, "mean_difference": 2.48, "mean_absolute_difference_as_percent_of_the_mean_size": 13.6, "mean_absolute_difference_in_changes_between_members_as_percent_of_their_mean_size": 24.1}, "LDA against r²SCAN+rVV10": {"on_each_member's_sign": {"agree": 6, "disagree": 0}, "on_each_pair's_order": {"agree": 15, "disagree": 0}, "mean_difference": 3.82, "mean_absolute_difference_as_percent_of_the_mean_size": 20.9, "mean_absolute_difference_in_changes_between_members_as_percent_of_their_mean_size": 31.7}, "HSE06 against r²SCAN+rVV10": {"on_each_member's_sign": {"agree": 6, "disagree": 0}, "on_each_pair's_order": {"agree": 15, "disagree": 0}, "mean_difference": 0.417, "mean_absolute_difference_as_percent_of_the_mean_size": 2.5, "mean_absolute_difference_in_changes_between_members_as_percent_of_their_mean_size": 7.7}}}, {"quantity": "the wurtzite phase's C33, in GPa", "methods_and_checks": ["DFT, for one domain at 0 K, from structures that the learned potential PET-MAD proposed. Each functional has its own relaxations. Against measurements, the stiffness of stress-free cells in r²SCAN+rVV10 had errors of −16 to +14% (19 values) in AlN and its alloys."], "members": [{"member": "B", "r²SCAN+rVV10": 230.0, "r²SCAN": 233.0, "PBEsol": 204.0, "LDA": 208.0, "HSE06": 228.0}, {"member": "Y", "r²SCAN+rVV10": 205.0, "r²SCAN": 205.0, "PBEsol": 183.0, "LDA": 190.0, "HSE06": 202.0}, {"member": "La", "r²SCAN+rVV10": 219.0, "r²SCAN": 219.0, "PBEsol": 198.0, "LDA": 206.0, "HSE06": 217.0}, {"member": "Lu", "r²SCAN+rVV10": 200.0, "r²SCAN": 202.0, "PBEsol": 178.0, "LDA": 183.0, "HSE06": 198.0}, {"member": "Gd", "r²SCAN+rVV10": 210.0, "r²SCAN": 211.0, "PBEsol": 189.0, "LDA": 196.0, "HSE06": 208.0}, {"member": "In", "r²SCAN+rVV10": 245.0, "r²SCAN": 247.0, "PBEsol": 227.0, "LDA": 235.0, "HSE06": 246.0}], "agreement": {"margin": 1.5, "all methods": {"on_each_member's_sign": {"agree": 6, "disagree": 0}, "on_each_pair's_order": {"agree": 15, "disagree": 0}}, "r²SCAN against r²SCAN+rVV10": {"on_each_member's_sign": {"agree": 6, "disagree": 0}, "on_each_pair's_order": {"agree": 15, "disagree": 0}, "mean_difference": 1.33, "mean_absolute_difference_as_percent_of_the_mean_size": 0.6, "mean_absolute_difference_in_changes_between_members_as_percent_of_their_mean_size": 7.1}, "PBEsol against r²SCAN+rVV10": {"on_each_member's_sign": {"agree": 6, "disagree": 0}, "on_each_pair's_order": {"agree": 15, "disagree": 0}, "mean_difference": -21.7, "mean_absolute_difference_as_percent_of_the_mean_size": 9.9, "mean_absolute_difference_in_changes_between_members_as_percent_of_their_mean_size": 14.2}, "LDA against r²SCAN+rVV10": {"on_each_member's_sign": {"agree": 6, "disagree": 0}, "on_each_pair's_order": {"agree": 15, "disagree": 0}, "mean_difference": -15.2, "mean_absolute_difference_as_percent_of_the_mean_size": 7.0, "mean_absolute_difference_in_changes_between_members_as_percent_of_their_mean_size": 23.6}, "HSE06 against r²SCAN+rVV10": {"on_each_member's_sign": {"agree": 6, "disagree": 0}, "on_each_pair's_order": {"agree": 15, "disagree": 0}, "mean_difference": -1.67, "mean_absolute_difference_as_percent_of_the_mean_size": 0.9, "mean_absolute_difference_in_changes_between_members_as_percent_of_their_mean_size": 6.5}}}]}